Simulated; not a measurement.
{"molecule": "Ru(CO)3(NCMe)", "what": "How (acetonitrile)tricarbonylruthenium ionises, takes up an electron and breaks into ions, in the gas", "formula": "C5H3NO3Ru", "ligands": {"CO": "carbonyl", "NCMe": "acetonitrile"}, "about": "Each species is calculated as one molecule in vacuum, in its lowest form found. Molecules are chosen to fill series, and some have never been made.", "series": ["The ions of M(CO)3(NCMe), in the gas", "The ions of Ru(CO)3L (L neutral), in the gas", "Ions by the loss of CO from M(CO)3(NCMe), in the gas", "Ions by the loss of CO from Ru(CO)3L (L neutral), in the gas", "Ions by the loss of NCMe from M(CO)3(NCMe), in the gas", "Ions by the loss of L from Ru(CO)3L (L neutral), in the gas"], "method": {"program": "PySCF 2.15.1, with density fitting. Our own code converges most of its orbitals, by direct minimisation, moves the atoms, and does some of its sums in a faster order.", "structures": "Relaxed in ωB97X-D3(BJ) and def2-TZVP (def2-SVP on C and H past 12 atoms), with core potentials beyond Kr, and with diffuse s and p functions for an anion. Differences of its forces gave the harmonic vibrations. Hirshfeld's charges and spins rest on spherical, spin-restricted Hartree–Fock atoms in their ground configurations, with fractional fillings.", "search": "A neutral's shapes, conformers and spins were searched with the learned potential OrbMol-v2, and then with DFT. Each ion was relaxed in its likely spins, first in def2-SVP, from the neutral's structure, from forms that the potential proposed and, with up to 8 atoms, from stretched and bent ones. It's the lowest form that any start reached, even if its bonds changed. Other isomers weren't searched for, and may lie lower. Anions were also given a start with an acetonitrile bound side-on. For Ru(CO)2(NCMe) the neutral was also given a start with its acetonitrile side-on, and the ions started from an earlier search's forms too. For Ru(CO)2(NCMe), a low form with other bonds that the search had passed over was then tried in ωB97M-V. DFT then also relaxed Ru(CO)3(NCMe)⁻ and Ru(CO)2(NCMe)⁻ from the potential's forms with an acetonitrile split into CH3 and CN on the metal. No neutral had such a start, so an affinity to one of those forms includes the energy of its change of bonds. Whatever its spin, such a further form is given only if, with the shared terms, it's over 0.05 eV below the first in ωB97M-V, and below it in another functional too.", "energies": "Differences of single points on those structures, with all electrons and scalar relativity (X2C), in x2c-TZVPPall with diffuse s, p and d functions (on H, x2c-TZVPall with a diffuse s). Each electronic state is the lowest found in ωB97X-D3(BJ), and the other methods start from it. Open shells are unrestricted, and so is a singlet where that was found to lower it. The main method is ωB97M-V, whose VV10 term is added after convergence, and B2GP-PLYP is a double hybrid. Each species has the spin that is lowest in ωB97M-V, unless all three other functionals put another lower. PBE0, and r²SCAN more so, tend to spread a hole or an extra electron too widely, which makes such ions too stable. An anion counts only if it holds its electron, in ωB97M-V and at its own structure, since the energy of one that doesn't depends on the basis.", "shared_terms": "Every method's value includes the same spin–orbit shift, from two-component X2C with Boettger's screening, in a split-valence basis, with 30% exact and 70% non-collinear Slater exchange, whose spin part is scaled where a transition metal's spin would otherwise change. In tests that scaling itself lowered a state by up to 0.14 eV (2% of an ionisation energy), and which states had it isn't recorded. The shift can also miss much of a degenerate level's lowering, which matters most in small radicals of heavy metals. Adiabatic values and thresholds are for 0 K, with the same unscaled zero-point energies. Vertical ones have none. An affinity is positive where the anion lies below the neutral.", "neutrals_whose_search_was_refined_in_PBE0-D3(BJ)_in_dft": ["Ru(CO)3(NCMe)", "CO", "Ru(CO)3", "MeCN"]}, "checks_against_measurements": ["On 24 measured vertical ionisation energies of transition metals' compounds (d⁰ and d¹⁰ halides and oxides, metallocenes and two carbonyls), ωB97M-V is off by a mean of 0.22 eV (2.3%), which passes the limit of 5% that was set beforehand, as do its trends. It had no case like this one, so this counts as unchecked.", "On 23 measured adiabatic ionisation energies of transition metals' compounds (small oxides, carbonyls, Cp compounds and three monofluorides), ωB97M-V is off by a mean of 0.22 eV (2.9%), which passes the limit of 5% that was set beforehand, as do its trends. It had no case like this one, so this counts as unchecked.", "On 36 measured adiabatic electron affinities of transition metals' compounds (mostly oxides and carbonyls, with only two halides), ωB97M-V is off by a mean of 0.20 eV (9.8%), which passes the limit of 12% that was set beforehand, as do its trends. It had no case like this one, so this counts as unchecked.", "On 14 measured vertical detachment energies (two thirds of them of metal halides' closed-shell anions), ωB97M-V is off by a mean of 0.13 eV (2.7%), but that is too few to judge. It gave no value for 1 more. Its mean signed error is -2.0%, and its largest is 0.22 eV. Its differences between related molecules are 17% off, and 5 of the 5 that are clearly not zero have the right sign. The other methods' mean errors are PBE0-D3(BJ) 11.1% on 14, r²SCAN-D4 15.0% on 14, B2GP-PLYP-D3(BJ) 5.4% on 14, CCSD(T) 1.2% on 14.", "On 16 measured thresholds of dissociative ionisation (of halomethanes, three hydrides and three carbonyls), ωB97M-V is off by a mean of 0.25 eV (2.1%), which passes the limit of 3% that was set beforehand, as do its trends. It had no case like this one, so this counts as unchecked.", "Vertical affinities and the other thresholds have no check of their own."], "check_of_the_search": "120 of these molecules, of up to 25 atoms, were drawn at random and calculated again from other starts, with twice the search. Of 63 main-group ones, 59 kept their ionisation energies and adiabatic affinity within 0.05 eV (about 0.5% of an ionisation energy), and in 1 a value changed by over 0.2 eV or only one search found the ion. Of 57 with a transition metal, 54 kept their ionisation energies and adiabatic affinity within 0.05 eV (about 0.5% of an ionisation energy), and in none a value changed by over 0.2 eV or only one search found the ion.", "check_in_a_second_code": "Psi4 1.11 repeated ωB97M-V's single points for 56 small molecules drawn at random, from its own first guess and with no search for the electronic state. Of 99 adiabatic ionisation energies and affinities, 88 agree within 0.02 eV (about 0.2% of an ionisation energy, or 1% of an affinity), and 9 differ by over 0.1 eV. In 8 of those Psi4's total energies are the higher, as they would be if it stopped in a higher state. The median difference is 0.3 meV. ", "doubts": ["Some of these results are doubtful; see the notes after them."], "ionisation": {"vertical_ionisation_energy": {"eV": {"ωB97M-V": 7.15, "PBE0-D3(BJ)": 7.34, "r²SCAN-D4": 7.48, "B2GP-PLYP-D3(BJ)": 7.7}, "agreement": "They agree on its sign, and span 0.55 eV (8% of ωB97M-V's).", "of_which_eV": {"spin–orbit": -0.02}}, "adiabatic_ionisation_energy": {"eV": {"ωB97M-V": 6.21, "PBE0-D3(BJ)": 6.52, "r²SCAN-D4": 6.76, "B2GP-PLYP-D3(BJ)": 6.91}, "agreement": "They agree on its sign, and span 0.70 eV (11% of ωB97M-V's).", "of_which_eV": {"zero-point": 0.01, "spin–orbit": -0.01}}, "the_ion's_relaxation_from_the_neutral's_structure_in_ωB97M-V_eV": -0.97, "the_orbital_that_is_emptied_in_ωB97M-V": {"percent_on": {"Ru 4d": 77, "Ru 5s": 9, "C 2p": 6, "O 2p": 6}, "rms_radius_Å": 1.4, "without_that_electron_it_is_a": "doublet"}}, "attachment": {"vertical_electron_affinity": {"eV": {"ωB97M-V": 0.29, "PBE0-D3(BJ)": 0.5, "r²SCAN-D4": 0.61, "B2GP-PLYP-D3(BJ)": 0.31}, "agreement": "They agree on its sign, and span 0.32 eV (110% of ωB97M-V's).", "of_which_eV": {"spin–orbit": 0.0}}, "adiabatic_electron_affinity": {"the_ion_is": "rearranged", "eV": {"ωB97M-V": 2.02, "PBE0-D3(BJ)": 1.87, "r²SCAN-D4": 2.0, "B2GP-PLYP-D3(BJ)": 1.84}, "agreement": "They agree on its sign, and span 0.18 eV (9% of ωB97M-V's).", "of_which_eV": {"zero-point": 0.1, "spin–orbit": 0.0}}, "anion's_vertical_detachment_energy": {"the_ion_is": "rearranged", "eV": {"ωB97M-V": 2.84, "PBE0-D3(BJ)": 2.94, "r²SCAN-D4": 2.96, "B2GP-PLYP-D3(BJ)": 3.02}, "agreement": "They agree on its sign, and span 0.18 eV (6% of ωB97M-V's).", "of_which_eV": {"spin–orbit": 0.0}}, "the_ion's_relaxation_from_the_neutral's_structure_in_ωB97M-V_eV": -1.63, "the_extra_electron's_orbital_in_the_relaxed_anion_in_ωB97M-V": {"percent_on": {"Ru 4d": 40, "C 2p": 24, "C 2s": 13, "O 2p": 8, "beyond the free atoms' filled and partly filled shells": 8}, "rms_radius_Å": 1.9, "without_that_electron_it_is_a": "singlet"}, "notes": ["Ru(CO)3(NCMe)⁻ has 1 stretched or broken Ru–N bond (3.25 Å), 1 stretched or broken C–C bond (2.86 Å) and 2 new Ru–C contacts at a bonding distance (2.09, 2.16 Å).", "A spectrum is unlikely to show the adiabatic value, since that form is so unlike the neutral, and a barrier may lie between them.", "In ωB97M-V a doublet form of Ru(CO)3(NCMe)⁻ with no acetonitrile split lies 1.07 eV higher at 0 K, and gives an affinity of 0.96 eV."]}, "breaking": {"a_threshold_is": "The least energy that an electron has to bring, for two parts at rest in their lowest forms. An ion can appear later than that, since no barrier or rate of breaking is calculated, and attachment happens only at the molecule's resonances, which aren't calculated either. A negative threshold means that the step gives out energy. To break a bond into neutrals or an ion pair, an electron usually has to excite the molecule first, which can take several eV more than the energy given. Only the breaks that are listed were calculated, and another, such as one within a ligand or the loss of H2 or HX, may need less.", "breaks": [{"parts": [{"species": "Ru(CO)2(NCMe)", "name": "(acetonitrile)dicarbonylruthenium", "spins": {"Ru(CO)2(NCMe)": "singlet", "Ru(CO)2(NCMe)⁺": "doublet", "Ru(CO)2(NCMe)⁻": "doublet"}, "in_ωB97M-V_eV": {"adiabatic ionisation energy, to Ru(CO)2(NCMe)⁺ (rearranged)": 6.29, "adiabatic electron affinity, to Ru(CO)2(NCMe)⁻ (rearranged)": 2.28}, "notes": ["Ru(CO)2(NCMe) has 1 further Ru–C contact at a bonding distance (2.02 Å).", "Ru(CO)2(NCMe)⁺ has 1 stretched or broken Ru–C bond (3.23 Å).", "Ru(CO)2(NCMe)⁻ has 1 stretched or broken Ru–N bond (3.26 Å), 1 stretched or broken C–C bond (2.90 Å) and 1 new Ru–C contact at a bonding distance (2.16 Å).", "In ωB97M-V a doublet form of Ru(CO)2(NCMe)⁻ with no acetonitrile split lies 0.99 eV higher at 0 K, and gives an affinity of 1.29 eV."]}, {"species": "CO", "name": "carbon monoxide", "spins": {"CO": "singlet", "CO⁺": "doublet"}, "in_ωB97M-V_eV": {"adiabatic ionisation energy": 14.21}, "notes": ["No form of CO⁻ was found that holds its electron and lies less than 1 eV above CO, in ωB97X-D3(BJ) and without zero-point energy."]}], "thresholds": [{"bond dissociation energy at 0 K": "Ru(CO)3(NCMe) → Ru(CO)2(NCMe) + CO", "eV": {"ωB97M-V": 1.37, "PBE0-D3(BJ)": 1.51, "r²SCAN-D4": 1.53, "B2GP-PLYP-D3(BJ)": 1.57}, "agreement": "They agree on its sign, and span 0.20 eV (15% of ωB97M-V's).", "of_which_eV": {"zero-point": -0.08, "spin–orbit": 0.0}}, {"dissociative ionisation": "e⁻ + Ru(CO)3(NCMe) → Ru(CO)2(NCMe)⁺ (rearranged) + CO + 2 e⁻", "eV": {"ωB97M-V": 7.66, "PBE0-D3(BJ)": 8.13, "r²SCAN-D4": 8.41, "B2GP-PLYP-D3(BJ)": 8.52}, "agreement": "They agree on its sign, and span 0.86 eV (11% of ωB97M-V's).", "of_which_eV": {"zero-point": -0.07, "spin–orbit": -0.01}, "dissociation_energy_of_Ru(CO)3(NCMe)⁺_into_these_in_ωB97M-V_eV": 1.45}, {"dissociative ionisation": "e⁻ + Ru(CO)3(NCMe) → Ru(CO)2(NCMe) + CO⁺ + 2 e⁻", "eV": {"ωB97M-V": 15.59, "PBE0-D3(BJ)": 15.48, "r²SCAN-D4": 15.36, "B2GP-PLYP-D3(BJ)": 15.6}, "agreement": "They agree on its sign, and span 0.24 eV (2% of ωB97M-V's).", "of_which_eV": {"zero-point": -0.07, "spin–orbit": 0.0}, "dissociation_energy_of_Ru(CO)3(NCMe)⁺_into_these_in_ωB97M-V_eV": 9.38}, {"dissociative attachment": "e⁻ + Ru(CO)3(NCMe) → Ru(CO)2(NCMe)⁻ (rearranged) + CO", "eV": {"ωB97M-V": -0.91, "PBE0-D3(BJ)": -0.46, "r²SCAN-D4": -0.42, "B2GP-PLYP-D3(BJ)": -0.39}, "agreement": "They agree on its sign, and span 0.52 eV (57% of ωB97M-V's).", "of_which_eV": {"zero-point": -0.2, "spin–orbit": -0.01}, "dissociation_energy_of_Ru(CO)3(NCMe)⁻_into_these_in_ωB97M-V_eV": 1.12}, {"ion pair": "e⁻ + Ru(CO)3(NCMe) → Ru(CO)2(NCMe)⁻ (rearranged) + CO⁺ + e⁻", "eV": {"ωB97M-V": 13.31, "PBE0-D3(BJ)": 13.51, "r²SCAN-D4": 13.41, "B2GP-PLYP-D3(BJ)": 13.63}, "agreement": "They agree on its sign, and span 0.32 eV (2% of ωB97M-V's).", "of_which_eV": {"zero-point": -0.19, "spin–orbit": -0.01}}]}, {"parts": [{"species": "Ru(CO)3", "name": "tricarbonylruthenium", "spins": {"Ru(CO)3": "singlet", "Ru(CO)3⁺": "doublet", "Ru(CO)3⁻": "doublet"}, "in_ωB97M-V_eV": {"adiabatic ionisation energy": 7.16, "adiabatic electron affinity": 1.58}}, {"species": "MeCN", "name": "acetonitrile", "spins": {"MeCN": "singlet", "MeCN⁺": "doublet"}, "in_ωB97M-V_eV": {"adiabatic ionisation energy": 11.86}, "notes": ["No form of MeCN⁻ was found that holds its electron and lies less than 1 eV above MeCN, in ωB97X-D3(BJ) and without zero-point energy."]}], "thresholds": [{"bond dissociation energy at 0 K": "Ru(CO)3(NCMe) → Ru(CO)3 + MeCN", "eV": {"ωB97M-V": 1.35, "PBE0-D3(BJ)": 1.47, "r²SCAN-D4": 1.53, "B2GP-PLYP-D3(BJ)": 1.58}, "agreement": "They agree on its sign, and span 0.23 eV (17% of ωB97M-V's).", "of_which_eV": {"zero-point": -0.06, "spin–orbit": 0.0}}, {"dissociative ionisation": "e⁻ + Ru(CO)3(NCMe) → Ru(CO)3⁺ + MeCN + 2 e⁻", "eV": {"ωB97M-V": 8.5, "PBE0-D3(BJ)": 8.94, "r²SCAN-D4": 9.22, "B2GP-PLYP-D3(BJ)": 9.38}, "agreement": "They agree on its sign, and span 0.88 eV (10% of ωB97M-V's).", "of_which_eV": {"zero-point": -0.05, "spin–orbit": -0.01}, "dissociation_energy_of_Ru(CO)3(NCMe)⁺_into_these_in_ωB97M-V_eV": 2.29}, {"dissociative ionisation": "e⁻ + Ru(CO)3(NCMe) → Ru(CO)3 + MeCN⁺ + 2 e⁻", "eV": {"ωB97M-V": 13.21, "PBE0-D3(BJ)": 13.25, "r²SCAN-D4": 13.21, "B2GP-PLYP-D3(BJ)": 13.64}, "agreement": "They agree on its sign, and span 0.43 eV (3% of ωB97M-V's).", "of_which_eV": {"zero-point": -0.2, "spin–orbit": 0.0}, "dissociation_energy_of_Ru(CO)3(NCMe)⁺_into_these_in_ωB97M-V_eV": 7.0}, {"dissociative attachment": "e⁻ + Ru(CO)3(NCMe) → Ru(CO)3⁻ + MeCN", "eV": {"ωB97M-V": -0.24, "PBE0-D3(BJ)": -0.35, "r²SCAN-D4": -0.47, "B2GP-PLYP-D3(BJ)": -0.41}, "agreement": "They agree on its sign, and span 0.23 eV (96% of ωB97M-V's).", "of_which_eV": {"zero-point": -0.09, "spin–orbit": 0.0}, "dissociation_energy_of_Ru(CO)3(NCMe)⁻_into_these_in_ωB97M-V_eV": 1.79}, {"ion pair": "e⁻ + Ru(CO)3(NCMe) → Ru(CO)3⁻ + MeCN⁺ + e⁻", "eV": {"ωB97M-V": 11.63, "PBE0-D3(BJ)": 11.44, "r²SCAN-D4": 11.21, "B2GP-PLYP-D3(BJ)": 11.66}, "agreement": "They agree on its sign, and span 0.45 eV (4% of ωB97M-V's).", "of_which_eV": {"zero-point": -0.23, "spin–orbit": 0.0}}]}], "notes": ["In ωB97M-V the lowest dissociative ionisation here is e⁻ + Ru(CO)3(NCMe) → Ru(CO)2(NCMe)⁺ (rearranged) + CO + 2 e⁻, at 7.66 eV. It's the lowest in the other methods too.", "Of the thresholds given, the lowest whose ion keeps its own bonds is e⁻ + Ru(CO)3(NCMe) → Ru(CO)3⁺ + MeCN + 2 e⁻, at 8.50 eV.", "In ωB97M-V the lowest dissociative attachment here is e⁻ + Ru(CO)3(NCMe) → Ru(CO)2(NCMe)⁻ (rearranged) + CO, at -0.91 eV. Another is lower in r²SCAN-D4 and B2GP-PLYP-D3(BJ).", "Of the thresholds given, the lowest whose ion keeps its own bonds is e⁻ + Ru(CO)3(NCMe) → Ru(CO)3⁻ + MeCN, at -0.24 eV."]}, "structures": [{"species": "Ru(CO)3(NCMe)", "spin": "singlet", "in_ωB97X-D3(BJ)": {"parts": [{"part": "Ru", "count": 1, "Hirshfeld_charge_e": 0.13}, {"part": "CO", "count": 2, "distances_Å": {"Ru–C": 1.909}, "Hirshfeld_charge_e": -0.12}, {"part": "CO", "count": 1, "distances_Å": {"Ru–C": 1.863}, "Hirshfeld_charge_e": -0.09}, {"part": "NCMe", "count": 1, "distances_Å": {"Ru–N": 2.089}, "Hirshfeld_charge_e": 0.2}], "angles_degrees": {"C–Ru–C": [90, 140], "C–Ru–N": [92, 93, 173]}, "zero_point_energy_eV": 1.972, "atoms_Å": "Ru 0.000 0.000 0.000; C -1.638 0.239 0.952; O -2.550 0.229 1.651; C 0.825 1.241 1.118; O 1.335 2.035 1.773; C 1.568 -1.087 0.056; O 2.423 -1.828 0.262; C -2.039 -2.712 -3.244; C -1.404 -1.874 -2.230; N -0.907 -1.220 -1.433; H -3.089 -2.414 -3.367; H -1.511 -2.598 -4.201; H -1.993 -3.764 -2.929"}}, {"species": "Ru(CO)3(NCMe)⁺", "spin": "doublet", "⟨S²⟩_in_ωB97M-V": 0.75, "spins_relaxed": ["doublet", "quartet"], "starts_relaxed": {"by the learned potential": 29, "by DFT": 4}, "in_ωB97X-D3(BJ)": {"parts": [{"part": "Ru", "count": 1, "Hirshfeld_charge_e": 0.38, "Hirshfeld_spin": 0.98}, {"part": "CO", "count": 2, "distances_Å": {"Ru–C": 1.996}, "Hirshfeld_charge_e": 0.13, "Hirshfeld_spin": 0.01}, {"part": "CO", "count": 1, "distances_Å": {"Ru–C": 1.92}, "Hirshfeld_charge_e": 0.07, "Hirshfeld_spin": 0.0}, {"part": "NCMe", "count": 1, "distances_Å": {"Ru–N": 2.088}, "Hirshfeld_charge_e": 0.28, "Hirshfeld_spin": 0.01}], "angles_degrees": {"C–Ru–C": [90, 180], "C–Ru–N": [90, 180]}, "zero_point_energy_eV": 1.985, "atoms_Å": "Ru 0.000 0.000 0.000; C -1.800 0.613 0.606; O -2.817 0.958 0.948; C 0.831 1.167 1.278; O 1.320 1.856 2.031; C 1.795 -0.621 -0.614; O 2.807 -0.974 -0.963; C -2.028 -2.840 -3.135; C -1.398 -1.959 -2.159; N -0.904 -1.266 -1.393; H -2.175 -2.292 -4.077; H -1.380 -3.711 -3.313; H -3.001 -3.177 -2.750"}}, {"species": "Ru(CO)3(NCMe)⁻", "spin": "doublet", "⟨S²⟩_in_ωB97M-V": 0.76, "starts_relaxed": {"by the learned potential": 26, "by DFT": 5}, "in_ωB97X-D3(BJ)": {"parts": [{"part": "Ru", "count": 1, "Hirshfeld_charge_e": 0.26, "Hirshfeld_spin": 0.58}, {"part": "CO", "count": 1, "distances_Å": {"Ru–C": 1.902}, "Hirshfeld_charge_e": -0.16, "Hirshfeld_spin": 0.14}, {"part": "CO", "count": 1, "distances_Å": {"Ru–C": 1.928}, "Hirshfeld_charge_e": -0.14, "Hirshfeld_spin": 0.09}, {"part": "CO", "count": 1, "distances_Å": {"Ru–C": 1.886}, "Hirshfeld_charge_e": -0.12, "Hirshfeld_spin": 0.07}, {"part": "NCMe", "count": 1, "distances_Å": {"Ru–N": 3.249}, "Hirshfeld_charge_e": -0.83, "Hirshfeld_spin": 0.11}], "angles_degrees": {"C–Ru–C": [97, 98], "C–Ru–N": [90, 97, 163]}, "zero_point_energy_eV": 1.877, "atoms_Å": "Ru 0.000 0.000 0.000; C -0.013 1.892 0.198; O 0.014 3.044 0.261; C 0.203 -0.430 1.868; O 0.338 -0.690 2.981; C 1.804 -0.183 -0.518; O 2.916 -0.237 -0.817; C -0.666 0.363 -2.025; C -0.583 -1.969 -0.371; N -0.903 -3.066 -0.585; H -0.355 -0.458 -2.689; H -1.771 0.378 -2.022; H -0.318 1.313 -2.466"}}], "notes_on_the_results": {"doubts": ["ωB97M-V lies 0.47 eV outside the other functionals' range for e⁻ + Ru(CO)3(NCMe) → Ru(CO)2(NCMe)⁺ (rearranged) + CO + 2 e⁻ (and over 0.3 eV for the adiabatic ionisation energy and 2 more thresholds), so the main value is unsure. In smaller compounds of transition metals where it did so, CCSD(T) usually lay towards the others.", "In B2GP-PLYP-D3(BJ), Ru(CO)3(NCMe)⁻ at the neutral's structure slid away from the electronic state that it started in."]}, "run_times": ["ωB97X-D3(BJ) relaxations of a neutral species, with its vibrations, and its single points in four functionals and with spin–orbit coupling, and its ions at that structure, its Hartree–Fock orbitals and its dipole in small fields, in PySCF, 3 runs (7 to 13 atoms): 839 to 2,315 s each on 8 vCPUs (AMD EPYC, Intel Xeon).", "search over the ions' shapes, conformers and spins, with the learned potential OrbMol-v2, 4 runs (6 to 13 atoms): 21 to 54 s each on 4 vCPUs (AMD EPYC, Intel Xeon).", "ωB97X-D3(BJ) relaxations of a cation, with its vibrations, and its single points in four functionals and with spin–orbit coupling, in PySCF, 3 runs (7 to 13 atoms): 746 to 2,116 s each on 8 vCPUs (AMD EPYC).", "ωB97X-D3(BJ) relaxations of an anion, with its vibrations, and its single points in four functionals and with spin–orbit coupling, in PySCF, 5 runs (7 to 13 atoms): 928 to 3,545 s each on 8 vCPUs (AMD EPYC, Intel Xeon).", "search over shapes, conformers and spins, with the learned potential OrbMol-v2 (11 atoms): 42 s on 4 vCPUs (AMD EPYC).", "ωB97X-D3(BJ) relaxations of a neutral species, with a single point in ωB97M-V, in PySCF (11 atoms): 71 s on 8 vCPUs (AMD EPYC).", "ωB97X-D3(BJ) relaxations of a neutral species, with its vibrations, and its single points in four functionals and with spin–orbit coupling, and its ions at that structure, its Hartree–Fock orbitals and its dipole in small fields, in PySCF, 2 runs (2 to 6 atoms): 21 to 127 s each on 4 vCPUs (AMD EPYC).", "ωB97X-D3(BJ) relaxations of a cation, with its vibrations, and its single points in four functionals and with spin–orbit coupling, in PySCF, 2 runs (2 to 6 atoms): 26 to 126 s each on 4 vCPUs (AMD EPYC).", "ωB97X-D3(BJ) relaxations of an anion, in PySCF, 2 runs (2 to 6 atoms): 14 to 135 s each on 4 vCPUs (AMD EPYC)."]}